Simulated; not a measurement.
{"property": "XPS core-level shifts at a defect", "host": "wurtzite AlN", "formula": "AlN", "space_group": "P6_3mc", "defect": "Zr on a site of Al next to Zr on a site of Al", "symbol": "Zr_Al–Zr_Al(-2)", "charge": -2, "series": ["Core-level shifts of Zr in wurtzite AlN", "Core-level shifts of the host's atoms around a guest on a site of Al next to Zr on a site of Al in wurtzite AlN"], "method": "Every value is calculated by DFT, and not measured, in the plane-wave PAW program VASP 6.6.1. The cell has 160 sites, on a lattice from r²SCAN in our DFT code, with one mean-value k-point, a cutoff of 410 eV and the PAW files Al_GW, N and Zr_sv. The start is the lowest state of this charge in an earlier search of many sites, shapes and spins, in r²SCAN and HSE06. Its relaxation is in the meta-GGA r²SCAN, as a closed shell. That state's bonds, charges and core levels are used to choose at most three atoms, within 5.5 Å of the defect. On that structure, r²SCAN, the screened hybrid HSE06 and the GGA PBEsol give each one's binding energy as the difference of two total energies (ΔSCF), without and with a whole core hole. Its electron leaves the cell, the valence electrons relax, and the atoms and the other core electrons are held. The hole has no spin, and there is no spin–orbit coupling. Such an energy holds a constant of the PAW file, so only its shift is given, from a reference in the same supercell. Our own code aligns each cell with the perfect one by its far atoms' core levels, and takes out the potential of a charged defect's images, as Kumagai and Oba's point charges (Phys. Rev. B 89, 195205) in the crystal's calculated static permittivity. Bader charges are from critic2, with the smooth valence density summed in the whole density's basins, so they can differ from all-electron ones. The warm-ups start from neutral atoms' density, which in a charged cell draws a harmless warning from VASP's mixer (BRMIX).", "definitions": "A positive shift is to a higher binding energy. It's that between two peaks of one sample, with one Fermi level, in the limit of few defects. A defect that moves the Fermi level also moves all the peaks together, which isn't counted. A charged defect's own potential is counted, with no screening by free carriers or by a nearby defect of the other sign. The initial-state part is from the Kohn–Sham core level in the ground state, and the screening part is the rest, which is negative where the electrons screen the hole better than at the reference. The final state is the one that an SCF with a closed shell reached, and there are no satellites, widths or intensities. Few atoms lie beside a dilute defect, so a shift doesn't show that its peak could be seen. A small v is a vacancy.", "lab_check": "This method missed its lab check, whose mark was a mean miss of 25%. On 36 shifts of a host's atom with one or two known bonds changed, r²SCAN's mean miss was 0.63 eV, or 56% of the measured shifts' mean size (59% in HSE06 and 52% in PBEsol). Of the 34 that were measured at 0.3 eV or more, it gave 33 the right sign and 1 almost no shift, but it gave the smaller shift of Si–H in silicon the wrong sign. All are lines of O, C, Si, Ge or As, so no metal's line was checked, and none was measured at a lone defect in a bulk crystal. They are of the same bond at a surface, at an interface or in a film, where its strain, screening and charge differ. Our shift was too large in 13 of the 14 where our defect was charged (mostly O–H), and too small in 15 of the 22 where it was neutral. On 6 shifts between two forms of a guest, mostly in heavily doped or implanted samples, r²SCAN's mean miss was 2.55 eV (89%), with every sign right. Most of that miss is from two shifts in SiO₂ between forms of opposite charge, which it made about 2.5 times too large.", "known_error": "In our tests in r²SCAN, a cell about twice as large moved 35 shifts at 16 charged defects by a mean 0.02 eV (1.5% of their mean size) and at most 0.08, and 12 shifts at 6 neutral ones by a mean 0.04 eV (6%) and at most 0.15, at a deep defect in silicon. A cutoff of 600 eV with harder PAW files for the light elements moved 20 shifts by a mean 0.01 eV (0.7%). Like atoms' core levels in the perfect cells differ by up to 0.04 eV, and mostly by under 0.01, so a shift of under 0.1 eV means little. Searching 61 defects again, with three times the random moves, found a lower state at 7 of their 183 stable charges (4%).", "lines": [{"line": "Zr 3d", "atom": "Zr1", "which": "the defect's own Zr", "neighbours_in_r²SCAN": "5 N at 2.14 to 2.73 Å and 1 Zr at 2.74 Å", "Bader_charge_in_r²SCAN_e": 1.49, "against": "the line of Zr_Al(+1) in the same crystal", "note": "With the hole the far atoms feel only part of the charge that they do of a hole in the perfect crystal (54% in r²SCAN, 51% in HSE06 and 54% in PBEsol). So some charge may have fallen towards that hole, or another final state may lie close by, and this shift is less sure.", "shift_eV": {"r²SCAN": -4.64, "HSE06": -4.84, "PBEsol": -4.22}, "agreement_between_methods": "The three methods agree on the sign. They span 0.62 eV, or 14% of their mean size.", "parts_in_r²SCAN_eV": {"initial_state": -3.78, "screening": -0.86}, "alignment_and_images_included_in_r²SCAN_eV": -1.14, "reference_sites_in_r²SCAN": [{"neighbours": "5 N at 2.04 to 2.91 Å", "Bader_charge_e": 2.26}]}, {"line": "Zr 3d", "atom": "Zr2", "which": "the defect's own Zr", "neighbours_in_r²SCAN": "5 N at 2.10 to 2.64 Å", "Bader_charge_in_r²SCAN_e": 1.41, "against": "the line of Zr_Al(+1) in the same crystal", "note": "With the hole the far atoms feel only part of the charge that they do of a hole in the perfect crystal (51% in r²SCAN, 48% in HSE06 and 49% in PBEsol). So some charge may have fallen towards that hole, or another final state may lie close by, and this shift is less sure.", "shift_eV": {"r²SCAN": -4.91, "HSE06": -5.1, "PBEsol": -4.44}, "agreement_between_methods": "The three methods agree on the sign. They span 0.66 eV, or 14% of their mean size.", "parts_in_r²SCAN_eV": {"initial_state": -3.99, "screening": -0.92}, "alignment_and_images_included_in_r²SCAN_eV": -1.14, "reference_sites_in_r²SCAN": [{"neighbours": "5 N at 2.04 to 2.91 Å", "Bader_charge_e": 2.26}]}, {"line": "N 1s", "atom": "N3", "which": "the N whose bonds the defect changes most, or one of several such, which is on or near a site of its own, 2.1 Å from the nearest part of the defect", "neighbours_in_r²SCAN": "2 Al at 1.78 Å and 2 Zr at 2.10 to 2.26 Å", "Bader_charge_in_r²SCAN_e": -2.16, "against": "the line of N in the perfect crystal", "shift_eV": {"r²SCAN": -2.37, "HSE06": -2.35, "PBEsol": -2.16}, "agreement_between_methods": "The three methods agree on the sign. They span 0.21 eV, or 9% of their mean size.", "parts_in_r²SCAN_eV": {"initial_state": -1.94, "screening": -0.43}, "alignment_and_images_included_in_r²SCAN_eV": -0.64, "reference_sites_in_r²SCAN": [{"neighbours": "4 Al at 1.89 to 1.90 Å", "Bader_charge_e": -2.4}]}], "structure_in_r²SCAN": {"shape": "One Zr lies on a 4-fold site of Al, with 5 N at 2.14 to 2.73 Å and 1 Zr at 2.74 Å. One Zr lies 0.56 Å from a 4-fold site of Al, with 5 N at 2.10 to 2.64 Å. Those two atoms are 2.74 Å apart.", "largest_force_eV_per_Å": 0.02, "triplet_above_the_closed_shell_at_this_structure_and_k_point_eV": 0.83, "nearest_and_most_shifted_atoms": {"columns": "atom, x, y and z (Å from the defect's middle), Bader charge (e), and initial-state shift (eV; Al 2p, N 1s and Zr 3d) from its own site in the perfect crystal, or for one of the defect's own atoms from its reference", "rows": ["Zr1 0.001 -0.835 -1.088 +1.49 -3.78", "Zr2 0.000 0.835 1.088 +1.41 -3.99", "N3 0.000 -1.262 1.129 -2.16 -1.94", "N4 -1.807 -1.890 -1.513 -2.30 -1.28", "N5 1.809 -1.894 -1.510 -2.31 -1.28", "N6 1.814 2.005 0.991 -2.32 -1.52", "N7 -1.814 2.006 0.991 -2.32 -1.53", "N8 -0.001 1.310 -1.504 -2.36 -1.09", "N9 -0.003 0.921 3.551 -2.33 -1.28", "N10 0.002 -0.834 -3.817 -2.42 -0.04", "Al11 1.641 1.892 -0.864 +2.38 -1.30", "Al12 -1.642 1.894 -0.863 +2.38 -1.30", "Al13 0.000 1.050 -3.335 +2.39 -0.70", "Al14 1.617 -1.793 -3.356 +2.39 -0.66", "Al15 -1.617 -1.791 -3.358 +2.39 -0.67", "Al16 3.124 -0.830 -0.809 +2.38 -0.98"]}, "references": {"Zr_Al(+1)": "One Zr lies on a 4-fold site of Al, with 5 N at 2.04 to 2.91 Å."}, "primitive_cell_Å": ["3.1071 0.0000 0.0000", "-1.5536 2.6908 0.0000", "0.0000 0.0000 4.9789"], "supercell_matrix": [[-4, 0, 0], [1, -2, 2], [2, 5, 0]], "nearest_image_Å": 12.4}, "run_times": ["r²SCAN relaxation in VASP, with core levels and a triplet's single point, 2 runs (160 atoms): 414 to 843 s each on 16 vCPUs (AMD EPYC, Intel Xeon).", "r²SCAN relaxation of the perfect cell in VASP, with core levels (160 atoms): 205 s on 16 vCPUs (AMD EPYC).", "r²SCAN single point in VASP, and its Bader charges in critic2, 3 runs (160 atoms): 226 to 254 s each on 16 vCPUs (AMD EPYC, Intel Xeon).", "r²SCAN single points without a core hole and with each, in VASP, from a semilocal warm-up, 3 runs (160 atoms): 313 to 786 s each on 16 vCPUs (AMD EPYC, Intel Xeon).", "HSE06 single point without a core hole, in VASP, from a semilocal warm-up, 3 runs (160 atoms): 559 to 651 s each on 16 vCPUs (AMD EPYC, Intel Xeon).", "HSE06 single point with a core hole, in VASP, from a semilocal warm-up, 5 runs (160 atoms): 400 to 751 s each on 16 vCPUs (AMD EPYC, Intel Xeon).", "PBEsol single points without a core hole and with each, in VASP, from a semilocal warm-up, 3 runs (160 atoms): 100 to 514 s each on 16 vCPUs (AMD EPYC, Intel Xeon).", "PBEsol single point without a core hole, in VASP, from a semilocal warm-up (160 atoms): 59 s on 16 vCPUs (Intel Xeon)."]}